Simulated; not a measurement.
{"formula": "Li3LaCe2S6", "space_group": "C2/m", "property": "Bader charges", "method": {"name": "r²SCAN, with Bader's analysis of the density", "program": "our DFT code", "known_error": "In our tests on over 100 crystals, our DFT code's and VASP's mean charges of an element differed by 0.01 e in the median, and by about 0.3 e at most, in perchlorates, where our DFT code's match a calculation with all the electrons."}, "notes": ["A Bader charge is not an oxidation state: in a salt it's usually smaller, and in an alloy it also counts how the atoms share the space.", "Our own script averages the atoms' charges, and gives any maximum of the density on a bond between two like atoms of a non-metal or metalloid to those atoms.", "The remaining notes are on the crystal's structure and ground state.", "r²SCAN leaves the 4f electron of trivalent Ce at the Fermi level, which can make an insulator a metal. A partly filled 4f shell has several states in r²SCAN, and a calculation can end in one that is up to 0.1 eV per atom above the lowest.", "Beside the open 4f shell of trivalent Ce, Eu or Yb, the gap in r²SCAN usually opens at the 4f levels, and was 4 to 8 times too narrow in our tests on five oxides.", "r²SCAN can choose the wrong magnetic order, or give one to a crystal that really has none."], "caution": "The crystal's structure or ground state is in some doubt; see the notes after the results.", "structure": {"cell": {"a": 7.139, "b": 12.377, "c": 6.638, "beta": 110.92}, "sites": [["Li", "2a", 0, 0, 0], ["Li", "4g", 0, 0.3281, 0], ["La", "2d", 0, 0.5, 0.5], ["Ce", "4h", 0, 0.1663, 0.5], ["S", "4i", 0.2483, 0, 0.7562], ["S", "8j", 0.2468, 0.1684, 0.2442]], "relaxed_in": "r²SCAN", "starting_structure": "a calculated one from the Alexandria database"}, "values": {"mean_charges_e": {"Li": 0.92, "La": 1.9, "Ce": 1.86, "S": -1.4}, "mean_basin_volumes_Å3": {"Li": 4.2, "La": 20.8, "Ce": 20.0, "S": 33.4}}, "ground_state": {"method": "r²SCAN", "program": "our DFT code", "energy_above_hull_meV_per_atom": 48, "magnetic_order": "ferromagnetic", "kind_of_order_is_decided_in_this_method": false}, "notes_on_the_results": {"notes": ["The remaining notes are on the crystal's structure and ground state.", "The magnetic order is undecided, since the lowest states are too close to rank with confidence.", "The gap depends on the order: in r²SCAN and on the same k-points, another state, with opposed spins and no net moment, has a gap that is 0.11 eV wider."]}, "run_times": {"this_property": ["Our DFT code, r²SCAN single point with Bader charges (12 atoms, 135 k-points, spin-polarised): 58 s on 16 vCPUs (Intel Xeon)."]}}